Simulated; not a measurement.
{"formula": "RuSbTe", "space_group": "P2_1/c", "property": "refractive index and optical absorption", "method": {"name": "r²SCAN by independent particles, moved to HSE06's gap, without excitons, local fields, phonons or spin–orbit coupling", "program": "dft", "known_error": "In our tests on 54 crystals with direct gaps over 1.2 eV, it missed the refractive index measured below the gap by 3% on average, while Abbe numbers were about a quarter too high, and absorption near the edge was often only half the measured."}, "notes": ["If p, d or f levels of Sb and Te form a band edge, spin–orbit coupling mixes them, which can brighten a weak or forbidden transition, though not one that parity forbids, and can shrink the spread between polarisations.", "The onsets share the error of HSE06's gap. In our tests on 13 compounds of Ru, Rh or Os without moments, to which it gave under 2.3 eV, HSE06's gap was always wider than the measured one, by 0.35 eV on average.", "Coordinates of k are in the reciprocal axes of the conventional cell."], "caution": "The crystal's structure or ground state is in some doubt; see the notes after the results.", "values": {"refractive_index_at_long_wavelengths": 4.23, "electronic_permittivity": 17.9, "refractive_index_at_589_nm": 5.03, "refractive_index_at_589_nm_by_polarisation": {"along b": 4.7, "nearly perpendicular to the ab plane": 4.89, "at 7° from a": 5.49}, "birefringence_at_long_wavelengths": 0.167, "birefringence_at_589_nm": 0.785, "abbe_number": null, "onset_of_direct_absorption_at_1_per_μm_eV": 1.46, "onset_above_band_gap_eV": 0.4, "onset_of_direct_absorption_at_10_per_μm_eV": 1.64, "direct_absorption_at_589_nm_per_μm": 28, "efficiency_of_an_ideal_solar_cell_0.5_μm_thick_by_direct_absorption_percent": 22.5}, "structure": {"cell": {"a": 6.648, "b": 6.565, "c": 6.712, "beta": 113.97}, "sites": [["Ru", "4e", 0.2233, 0.0003, 0.2062], ["Sb", "4e", 0.3591, 0.1396, 0.618], ["Te", "4e", 0.1538, 0.635, 0.3201]], "relaxed_in": "r²SCAN", "starting_structure": "a calculated one from the Materials Project"}, "ground_state": {"method": "r²SCAN", "program": "dft", "energy_above_hull_meV_per_atom": 18, "magnetic_order": "none"}, "notes_on_the_results": {"notes": ["Every transition is moved up by 0.40 eV, which makes the least direct gap 1.26 eV, as in HSE06. The band gap in HSE06 is 1.07 eV, and without phonons nothing is absorbed between the two.", "The transition across r²SCAN's least direct gap, at the zone-boundary point k = (0.5, 0, 0), is weak: its Kane energy 2|p|²/m is 0.02 eV, as a mean over polarisations. The first transition at that point whose mean Kane energy is 1 eV or more lies 1.82 eV higher.", "Some polarisation reaches 1 per μm at 1.42 eV, and at 1.54 eV all of them do, a spread of 0.13 eV. The first polarisation lies along b and the last nearly perpendicular to the bc plane, 90° apart.", "Up to 8 eV, the mean ε₂, smoothed, has a peak of 28 at 3.8 eV.", "Light of 589 nm lies above the direct gap, so the index there is the real part of a complex one, which we haven't tested and which can change fast with the wavelength. The mean index doesn't rise from 656 nm to 486, where it is 5.14 and 5.08, so it has no Abbe number.", "Sunlight (AM1.5G) offers 45.0 mA/cm² above the band gap of 1.07 eV, of which a film 500 nm thick on a mirror, with no reflection at its front, absorbs 32.0 by direct transitions. With only the radiative loss of a perfect absorber with that gap, a film's efficiency would be 22.5%.", "The remaining notes are on the crystal's structure and ground state.", "The crystal lies 18 meV per atom above another structure of this formula, one from our own calculations in space group P2_1/c too but with its atoms arranged differently.", "Without spin–orbit coupling, a narrow gap in r²SCAN of a compound of Sb, Te, Hg or Tl can be too wide as well as too narrow."]}, "run_times": {"this_property": ["HSE06 single point with band energies (12 atoms, 64 k-points, bands at 4 k-points): 46 s on 16 vCPUs (AMD EPYC).", "HSE06 single point (12 atoms, 64 k-points): 2.1 min on 16 vCPUs (AMD EPYC).", "r²SCAN single point with independent-particle optics, 2 runs (12 atoms, 128 k-points): 42 s (1 k-point for the optics, 38 empty bands) and 17 min (71 empty bands) on 4 vCPUs (AMD EPYC).", "Together these used 2.0 vCPU-hours."]}}